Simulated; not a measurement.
{"material": "amorphous SiO₂/largely crystalline HfO₂ with an oxide layer of 75% B and 25% P", "family": "dipole layers between amorphous silica and largely crystalline hafnia", "design": {"dopant": "P", "codopant": "B", "share": 75}, "added_cations_1e14_per_cm2": {"B": 5.44, "P": 1.81}, "method": "Learned potentials made this structure. NEP89 quenched the two films, and PET-MAD relaxed them, and then, with every mass set to 25 u, melted the middle of the stack at 5000 K, held it at 3200 K for 4.5 ps, cooled it to 1400 K in 9 ps and then to 100 K, and relaxed it. r²SCAN at 500 eV (PAW, Γ point, dipole correction) then relaxed it for up to 12 steps, towards 0.12 eV/Å. Atoms tagged 0 stayed where the potentials put them, and those tagged 2 moved as one body. The undoped stacks' and crystalline oxides' values were calculated beforehand in the DFT code, with the same PAW files. A threshold shift is the vacuum step of a blank, which is the same stack with a layer of HfO₂, less this stack's. In trials with P alone, no chain of bonds joined the silica to the hafnia in 3 of 16 cells. The shift of such a cell is that of two separate faces with the oxide between them, and not of a bonded gate stack.", "check_against_measurements": "This method missed its check: for six elements, differences between mean shifts were 0.32 V off, where 0.25 was allowed and predicting no change gives 0.44. That supports a large change's direction, and not its size. The other quantities are unchecked. No measured shift was compared for B. No measured shift was compared for P.", "limits": "There is no silicon channel, gate metal or fixed charge, and the layer was put at the interface by hand. The potentials have no explicit long-range electrostatics. PET-MAD's energies favour large dipoles more than r²SCAN's do, so it probably exaggerates differences between layers. The slab's free faces can set its gap. The melt's height is fixed by an assumed volume for each oxide, which the added thickness mostly repeats.", "note": "This is one small glass. Its step scatters from glass to glass by 0.6 to 1.2 V, depending on the layer, so only the mean of many is a prediction. A state's shares are as the DFT code divides it among the atoms, and another division would give other shares.", "zero_of_the_shifts": "The blank only adds HfO₂ to HfO₂, which should shift nothing, yet its vacuum step lies 0.26 ± 0.05 V from that of the stack with no layer, for an unknown cause. So the zero of these shifts is unsure by about that much, and those from the blank were mostly more negative than the measured ones.", "threshold_shift_of_all_cells_V": {"mean": -0.31, "standard_error": 0.099, "cells": 124, "mean_from_the_stack_with_no_layer": -0.061}, "r2SCAN": {"vacuum_step_hafnia_less_silica_eV": -2.416, "slab_gap_eV": 4.045, "highest_filled_state_shares": {"O": 0.96, "Si": 0.02, "Hf": 0.01, "B": 0.01, "P": 0.0}, "lowest_empty_state_shares": {"O": 0.39, "Si": 0.0, "Hf": 0.6, "B": 0.0, "P": 0.0}, "threshold_shift_V": 0.417, "largest_force_left_eV_per_angstrom": 0.087, "dopants": {"B": {"effective_coordination_number": 3.1, "oxygen_bond_angstrom": 1.385, "share_of_its_oxygens_on_Si": 0.12, "share_of_its_oxygens_on_Hf": 0.5}, "P": {"effective_coordination_number": 3.96, "oxygen_bond_angstrom": 1.532, "share_of_its_oxygens_on_Si": 0.0, "share_of_its_oxygens_on_Hf": 0.5}}, "Si_O_Si_bridges": 47, "oxygens_on_one_Si": 2, "O_O_bonds": 0}, "HSE06_on_that_structure": {"vacuum_step_hafnia_less_silica_eV": -2.549, "slab_gap_eV": 5.141}, "structure_from_the_learned_potentials": {"cell_angstrom": [10.5, 10.5, 29.0], "elements": "O O O O Si O O Si O O O Si O O Si O O Si O O O O O O O O O O Si O Si O Si O O Si O Si O O O O Si O Si O O Si O O Si Si Si O O Si O O O O O Si Si O Si Si O Si Si Si O O O O O O O O O O O Hf Hf O Hf Hf O O O O O O O O O O O O O Hf O Hf O Hf O O O Hf O O O O Hf O O O O O Hf O Hf O Hf Hf Hf Hf Hf Hf Hf Hf O O O Hf Hf O O Hf O O O Hf O Hf O O B O O O P O B B O O O P O O B O O B B O", "tags": "1011110101001111001100110100100110001000100101010101011100000001010010011121111122212121112221212222221212111222111122121121111121221222222211121111111111111111111111", "positions_angstrom": [[0.845, 1.738, 9.942], [8.316, 8.392, 5.388], [2.616, 3.127, 11.259], [4.447, 6.954, 20.122], [1.225, 2.232, 11.439], [8.715, 4.895, 12.158], [6.318, 6.711, 5.21], [3.476, 1.726, 11.598], [1.421, 1.264, 5.464], [6.11, 1.641, 9.978], [6.534, 1.057, 5.889], [5.37, 5.598, 5.901], [5.424, 9.418, 10.317], [4.503, 5.37, 9.59], [9.694, 8.621, 11.026], [10.383, 2.821, 12.098], [9.181, 1.003, 5.53], [1.27, 0.757, 8.761], [7.693, 2.507, 11.815], [5.728, 4.174, 11.381], [0.269, 9.429, 5.664], [5.67, 9.144, 5.696], [8.889, 7.559, 11.987], [2.918, 7.385, 8.982], [2.613, 5.385, 7.505], [6.976, 6.232, 10.585], [7.86, 4.992, 8.066], [8.038, 2.604, 7.246], [5.477, 5.696, 10.844], [3.978, 0.631, 5.664], [2.709, 4.539, 6.12], [9.38, 6.189, 9.934], [4.603, 8.629, 11.537], [3.137, 3.019, 6.418], [5.168, 0.045, 7.962], [8.206, 8.943, 8.289], [1.495, 9.742, 9.266], [0.126, 0.5, 6.047], [1.202, 4.577, 5.528], [2.591, 0.856, 7.834], [2.1, 1.084, 12.284], [9.595, 8.329, 7.71], [6.825, 8.054, 5.971], [4.876, 7.001, 11.628], [2.78, 1.459, 6.333], [4.983, 9.466, 12.858], [8.992, 4.563, 5.726], [8.435, 6.211, 11.255], [10.44, 6.802, 5.736], [3.727, 0.893, 10.214], [10.389, 5.257, 6.209], [2.043, 8.398, 9.967], [3.793, 6.082, 8.345], [0.612, 7.928, 10.615], [9.206, 3.64, 9.888], [6.138, 2.59, 11.339], [3.939, 5.173, 5.233], [8.042, 10.459, 7.723], [7.034, 8.044, 7.6], [0.086, 0.824, 7.66], [4.993, 6.322, 7.302], [9.786, 8.22, 6.095], [7.77, 4.099, 6.716], [8.578, 9.005, 9.87], [9.235, 4.966, 8.935], [5.138, 0.357, 9.573], [6.305, 4.276, 6.058], [5.329, 0.082, 6.339], [8.993, 3.425, 11.497], [7.97, 1.132, 6.611], [10.423, 5.112, 7.843], [3.022, 8.744, 11.205], [7.233, 1.931, 17.861], [7.147, 0.231, 19.766], [5.759, 7.051, 23.736], [7.127, 6.76, 19.549], [4.623, 3.461, 20.182], [9.768, 3.547, 20.159], [4.558, 0.203, 20.192], [2.714, 8.478, 19.474], [8.521, 1.799, 21.974], [1.801, 8.796, 23.362], [4.388, 0.048, 22.263], [4.694, 1.316, 17.811], [9.635, 3.549, 22.263], [5.735, 5.137, 19.64], [5.799, 5.294, 21.78], [9.835, 1.93, 18.157], [7.098, 3.572, 19.821], [0.436, 8.246, 17.718], [8.2, 7.045, 23.788], [2.949, 0.047, 23.787], [3.272, 5.298, 21.975], [1.784, 0.258, 19.046], [0.508, 7.049, 23.734], [1.709, 3.475, 19.286], [5.759, 3.547, 23.738], [0.551, 8.795, 21.777], [2.949, 3.547, 23.79], [1.8, 5.297, 23.362], [8.2, 0.046, 23.786], [7.053, 8.796, 23.364], [5.232, 3.576, 15.641], [1.801, 1.795, 23.363], [5.286, 8.938, 18.296], [0.549, 5.298, 21.776], [9.913, 10.461, 19.99], [0.667, 8.847, 19.621], [4.676, 5.179, 18.043], [3.272, 1.798, 21.974], [8.523, 8.796, 21.973], [8.52, 5.298, 21.972], [8.452, 6.826, 18.021], [7.316, 4.993, 17.515], [3.936, 6.83, 16.107], [10.176, 8.902, 14.129], [8.2, 3.549, 23.79], [5.799, 1.789, 21.78], [5.518, 5.376, 16.326], [0.549, 1.788, 21.778], [5.544, 1.66, 15.918], [4.543, 0.393, 14.818], [7.052, 1.795, 23.364], [6.49, 8.782, 19.732], [3.678, 10.13, 18.432], [0.687, 5.145, 19.658], [0.727, 1.856, 19.644], [8.503, 3.542, 18.446], [4.386, 3.548, 22.267], [5.789, 1.841, 19.585], [2.949, 7.047, 23.788], [5.8, 8.795, 21.78], [10.071, 7.113, 20.043], [9.638, 0.048, 22.261], [7.052, 5.297, 23.364], [3.272, 8.797, 21.973], [0.509, 3.549, 23.732], [4.387, 7.049, 22.264], [5.759, 0.048, 23.736], [0.508, 0.047, 23.734], [7.309, 1.45, 15.111], [8.54, 0.314, 18.228], [6.115, 6.437, 14.509], [9.637, 7.048, 22.261], [4.93, 1.961, 12.276], [8.003, 8.113, 14.448], [9.316, 8.157, 14.834], [3.022, 9.15, 16.801], [8.249, 8.791, 18.527], [2.286, 6.226, 19.312], [6.661, 7.708, 15.122], [9.076, 0.497, 13.926], [9.723, 9.97, 13.337], [0.499, 7.766, 16.474], [5.795, 8.944, 15.102], [1.582, 7.505, 15.687], [6.954, 7.292, 16.593], [3.086, 8.033, 15.775], [9.898, 9.934, 11.981], [9.796, 5.24, 18.145], [4.649, 9.584, 14.238], [3.436, 8.685, 14.44], [8.726, 10.448, 16.267], [8.378, 0.624, 15.121], [3.183, 7.184, 19.578], [9.722, 7.419, 15.947]]}, "structure_after_r2SCAN": {"cell_angstrom": [10.5, 10.5, 29.0], "elements": "O O O O Si O O Si O O O Si O O Si O O Si O O O O O O O O O O Si O Si O Si O O Si O Si O O O O Si O Si O O Si O O Si Si Si O O Si O O O O O Si Si O Si Si O Si Si Si O O O O O O O O O O O Hf Hf O Hf Hf O O O O O O O O O O O O O Hf O Hf O Hf O O O Hf O O O O Hf O O O O O Hf O Hf O Hf Hf Hf Hf Hf Hf Hf Hf O O O Hf Hf O O Hf O O O Hf O Hf O O B O O O P O B B O O O P O O B O O B B O", "tags": "1011110101001111001100110100100110001000100101010101011100000001010010011121111122212121112221212222221212111222111122121121111121221222222211121111111111111111111111", "positions_angstrom": [[0.859, 1.732, 9.951], [8.316, 8.392, 5.388], [2.636, 3.088, 11.29], [4.281, 6.551, 20.021], [1.239, 2.201, 11.454], [8.723, 4.863, 12.166], [6.318, 6.711, 5.21], [3.484, 1.678, 11.614], [1.421, 1.264, 5.464], [6.137, 1.534, 10.017], [6.534, 1.057, 5.889], [5.37, 5.598, 5.901], [5.373, 9.334, 10.304], [4.488, 5.297, 9.553], [9.68, 8.562, 10.998], [10.39, 2.793, 12.107], [9.181, 1.003, 5.53], [1.27, 0.757, 8.761], [7.702, 2.477, 11.828], [5.681, 4.071, 11.354], [0.269, 9.429, 5.664], [5.67, 9.144, 5.696], [8.849, 7.523, 11.962], [2.933, 7.387, 8.974], [2.613, 5.385, 7.505], [6.934, 6.146, 10.616], [7.86, 4.992, 8.066], [8.038, 2.604, 7.246], [5.434, 5.595, 10.827], [3.978, 0.631, 5.664], [2.709, 4.539, 6.12], [9.336, 6.187, 9.933], [4.548, 8.518, 11.503], [3.137, 3.019, 6.418], [5.168, 0.045, 7.962], [8.206, 8.943, 8.289], [1.481, 9.738, 9.268], [0.126, 0.5, 6.047], [1.202, 4.577, 5.528], [2.591, 0.856, 7.834], [2.101, 1.044, 12.294], [9.595, 8.329, 7.71], [6.825, 8.054, 5.971], [4.794, 6.889, 11.592], [2.78, 1.459, 6.333], [4.937, 9.269, 12.868], [8.992, 4.563, 5.726], [8.4, 6.165, 11.255], [10.44, 6.802, 5.736], [3.732, 0.856, 10.224], [10.389, 5.257, 6.209], [2.016, 8.376, 9.943], [3.793, 6.082, 8.345], [0.588, 7.872, 10.562], [9.214, 3.639, 9.896], [6.144, 2.503, 11.356], [3.939, 5.173, 5.233], [8.042, 10.459, 7.723], [7.034, 8.044, 7.6], [0.086, 0.824, 7.66], [4.993, 6.322, 7.302], [9.786, 8.22, 6.095], [7.77, 4.099, 6.716], [8.564, 9.005, 9.872], [9.235, 4.966, 8.935], [5.13, 0.292, 9.579], [6.305, 4.276, 6.058], [5.329, 0.082, 6.339], [9.0, 3.396, 11.497], [7.97, 1.132, 6.611], [10.423, 5.112, 7.843], [2.971, 8.695, 11.204], [7.014, 1.52, 17.738], [6.962, -0.18, 19.665], [5.594, 6.626, 23.63], [6.958, 6.35, 19.428], [4.452, 3.056, 20.069], [9.584, 3.135, 20.051], [4.373, -0.218, 20.09], [2.549, 8.074, 19.376], [8.356, 1.375, 21.868], [1.636, 8.372, 23.256], [4.222, -0.377, 22.157], [4.49, 0.935, 17.743], [9.47, 3.125, 22.157], [5.558, 4.739, 19.519], [5.634, 4.869, 21.674], [9.633, 1.518, 18.055], [6.921, 3.17, 19.691], [0.278, 7.759, 17.622], [8.035, 6.621, 23.682], [2.784, -0.378, 23.681], [3.107, 4.873, 21.869], [1.596, -0.16, 18.941], [0.343, 6.624, 23.628], [1.52, 3.05, 19.185], [5.594, 3.122, 23.632], [0.386, 8.371, 21.671], [2.784, 3.122, 23.684], [1.635, 4.872, 23.256], [8.035, -0.378, 23.681], [6.888, 8.371, 23.258], [5.048, 3.232, 15.552], [1.636, 1.37, 23.257], [5.115, 8.535, 18.195], [0.384, 4.873, 21.67], [9.74, 10.043, 19.891], [0.497, 8.422, 19.514], [4.521, 4.849, 17.918], [3.107, 1.374, 21.868], [8.358, 8.372, 21.867], [8.355, 4.874, 21.866], [8.302, 6.429, 17.904], [7.155, 4.6, 17.376], [3.724, 6.429, 15.932], [10.013, 8.68, 14.119], [8.035, 3.124, 23.684], [5.634, 1.364, 21.674], [5.344, 5.029, 16.19], [0.384, 1.364, 21.672], [5.4, 1.337, 15.883], [4.372, 0.063, 14.843], [6.887, 1.371, 23.258], [6.313, 8.362, 19.625], [3.501, 9.731, 18.315], [0.512, 4.724, 19.55], [0.533, 1.437, 19.53], [8.315, 3.143, 18.315], [4.221, 3.124, 22.161], [5.598, 1.428, 19.48], [2.784, 6.622, 23.682], [5.635, 8.37, 21.674], [9.893, 6.692, 19.953], [9.472, -0.377, 22.155], [6.887, 4.872, 23.259], [3.107, 8.372, 21.867], [0.344, 3.124, 23.626], [4.222, 6.624, 22.158], [5.594, -0.376, 23.63], [0.343, -0.377, 23.628], [7.14, 1.123, 15.031], [8.345, -0.093, 18.135], [5.98, 6.122, 14.4], [9.472, 6.623, 22.155], [4.941, 1.871, 12.31], [7.827, 7.841, 14.357], [9.14, 7.886, 14.746], [2.841, 8.722, 16.713], [8.087, 8.385, 18.434], [2.111, 5.819, 19.258], [6.51, 7.385, 15.044], [9.023, 0.321, 13.932], [9.668, 9.791, 13.34], [0.325, 7.372, 16.338], [5.612, 8.595, 15.102], [1.391, 7.166, 15.511], [6.822, 6.931, 16.497], [2.904, 7.66, 15.628], [9.945, 9.825, 12.006], [9.626, 4.823, 18.038], [4.52, 9.287, 14.218], [3.296, 8.364, 14.332], [8.515, 10.071, 16.179], [8.23, 0.33, 15.063], [3.013, 6.782, 19.486], [9.54, 7.081, 15.818]]}, "run_times": ["melt and quench of 2 cells with the learned potential PET-MAD, 64 runs (166 atoms): 1,981 to 5,864 s each on 4 vCPUs (AMD EPYC, Intel Xeon).", "r²SCAN relaxation, 127 runs (166 atoms): 99 to 917 s each on 16 vCPUs (AMD EPYC, Intel Xeon).", "HSE06 single point, 4 runs (166 atoms): 399 to 1,049 s each on 16 vCPUs (AMD EPYC, Intel Xeon)."]}